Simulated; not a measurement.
{"formula": "Sc2(CN2)3", "space_group": "R-3c", "property": "lattice thermal conductivity", "of": {"temperature_K": 300}, "method": {"name": "the phonons' Boltzmann equation with three-phonon, four-phonon and isotope scattering, and wave-like tunnelling between branches, on forces from r²SCAN", "program": "The DFT code, and phono3py 4.13, with our own scripts for the force constants, the four-phonon rates and the isotopes' scattering", "known_error": "In our test of r²SCAN near 300 K on 44 crystals that are bonded in three dimensions, it lay typically 13% above single crystals' measured values and 50% above polycrystals', and one in ten was off by a factor of 2. Our first tests had four-phonon rates from the quartic constants alone. With this record's method, on r²SCAN's or r²SCAN+rVV10's forces from the DFT code, 68 crystals' conductivities near 300 K lay a median of 12% above their measured values, and missed them by a factor of 1.3 on average. Most of those have no molecular ion."}, "notes": ["The crystal is taken as perfectly ordered, and any mixing of its elements on one kind of site, as in a solid solution, would usually lower the conductivity, and greatly if their masses differ widely.", "The conductivity is a mean over directions, for the perfect lattice as it is at 0 K, whether or not that survives to this temperature.", "The force constants were fitted to the forces in 64 randomly displaced supercells, with Born charges found by perturbation theory with r²SCAN.", "The strongest bonds set the cubic forces' share, which says little of a loosely held atom.", "The carriers' medians are weighted by the heat that each mode carries, and that of the free path needn't be the product of the other two. These medians follow whichever modes still carry the heat, so more scattering can raise them.", "Branches are counted from the lowest at each wavevector.", "The phonons' mesh has 441 wavevectors, and a listed mode's share of the heat is that of all its equivalent wavevectors together. The modes nearest Γ also stand for the longer waves that the mesh misses, so their shares, and those of the lowest frequencies, depend on the mesh.", "Tunnelling between branches is in the conductivity, and is left out of the shares of the heat and of the medians.", "The grains' walls are taken to scatter every phonon. The values by axis within one grain have the bulk crystal's tunnelling.", "Wavevectors q are in the reciprocal axes of the conventional cell.", "The remaining notes are on the crystal's structure and ground state.", "The gap in r²SCAN is typically 20 to 30% too narrow, by our tests."], "structure": {"cell": {"a": 5.958, "c": 28.96}, "sites": [["Sc", "12c", 0, 0, 0.1649], ["C", "18e", 0.3026, 0, 0.25], ["N", "36f", 0.0011, 0.4021, 0.957]], "relaxed_in": "r²SCAN", "starting_structure": "a calculated one from the Materials Project"}, "values": {"conductivity_W_per_m_K": 8.6, "conductivity_by_axis_W_per_m_K": {"a": null, "b": null, "c": 9.6}, "isotopically_pure_conductivity_W_per_m_K": 8.6, "conductivity_in_100_nm_grains_W_per_m_K": 5.8, "conductivity_by_axis_within_one_100_nm_grain_W_per_m_K": {"a": null, "b": null, "c": 6.4}, "frequency_below_which_heat_is_carried_in_100_nm_grains_cm-1": {"50%": 95, "90%": 245}, "percent_of_heat_by_the_lowest_three_branches_in_100_nm_grains": 56, "lattice_thermal_diffusivity_mm2_per_s": 4.4, "isochoric_heat_capacity_MJ_per_m3_K": 1.96, "heat_carriers": {"median_free_path_nm": 40, "median_speed_km_per_s": 3.1, "median_lifetime_ps": 11, "percent_of_heat_capacity_that_carries_half_the_heat": 1.4}, "frequency_below_which_heat_is_carried_cm-1": {"50%": 73, "90%": 218}, "percent_of_heat_by_frequency_cm-1": {"0 to 50": 24, "50 to 100": 45, "100 to 150": 13, "150 to 200": 6, "200 to 250": 6, "250 to 300": 3, "over 300": 3}, "percent_of_heat_by_branch": {"1": 22, "2": 24, "3": 22, "4": 5, "5": 8, "6": 1, "7 to 66": 19}, "modes_that_carry_the_most_heat": [{"branch": 3, "at": "q = (1/7, 0, 0)", "equivalent_wavevectors": 6, "frequency_cm-1": 58, "speed_km_per_s": 6.0, "lifetime_ps": 24, "percent_of_heat": 4.5}, {"branch": 2, "at": "q = (1/7, 0, 1/3)", "equivalent_wavevectors": 6, "frequency_cm-1": 42, "speed_km_per_s": 4.8, "lifetime_ps": 37, "percent_of_heat": 3.6}, {"branch": 2, "at": "q = (0, 1/7, 1/3)", "equivalent_wavevectors": 6, "frequency_cm-1": 43, "speed_km_per_s": 4.6, "lifetime_ps": 34, "percent_of_heat": 3.1}, {"branch": 3, "at": "q = (0, 1/7, 1/3)", "equivalent_wavevectors": 6, "frequency_cm-1": 67, "speed_km_per_s": 7.2, "lifetime_ps": 13, "percent_of_heat": 3.0}, {"branch": 3, "at": "q = (1/7, 0, 1/3)", "equivalent_wavevectors": 6, "frequency_cm-1": 68, "speed_km_per_s": 6.8, "lifetime_ps": 12, "percent_of_heat": 2.5}, {"branch": 3, "at": "q = (0, 0, 1/3)", "equivalent_wavevectors": 2, "frequency_cm-1": 47, "speed_km_per_s": 12, "lifetime_ps": 30, "percent_of_heat": 2.5}, {"branch": 1, "at": "q = (1/7, 0, 0)", "equivalent_wavevectors": 6, "frequency_cm-1": 27, "speed_km_per_s": 2.7, "lifetime_ps": 64, "percent_of_heat": 2.4}, {"branch": 2, "at": "q = (0, 1/7, 2/3)", "equivalent_wavevectors": 6, "frequency_cm-1": 52, "speed_km_per_s": 4.5, "lifetime_ps": 30, "percent_of_heat": 2.0}], "heat_capacity_weighted_anharmonic_linewidth_percent_of_frequency": 1.4, "cubic_forces_at_classical_thermal_displacements_percent_of_harmonic": 15, "four_phonon_percent_of_heat_carrying_phonons_scattering": 7, "tunnelling_percent_of_conductivity": 5}, "ground_state": {"method": "r²SCAN", "program": "dft", "energy_above_hull_meV_per_atom": 0, "magnetic_order": "none"}, "notes_on_the_results": {"notes": ["The isotopes' scattering is by Tamura's formula, with each atom's density of modes from our own sum over 15,151 wavevectors, in place of phono3py's widths.", "The four-phonon rates are our own sum of the golden rule. Beside the quartic constants, their amplitude has the cubic ones in second order, which cancel much of the quartic term where stiff bonds swing.", "Resonances, which the three-phonon rates already count, are subtracted from the four-phonon ones, and a rate that then falls below zero is set to zero.", "The values along a and b aren't settled, since in the relaxation-time approximation they change by 17% between a coarser mesh of phonons and this one.", "The conductivity along c may not be converged, since the mesh of phonons has no more wavevectors along c than the coarser one that checks it.", "The conductivity would be 7% higher without four-phonon scattering, and unchanged in the relaxation-time approximation.", "Our own correction for the longest sound waves, which phono3py's mesh samples poorly, gives 11% of the conductivity.", "Tunnelling isn't calculated again for the mean values without four-phonon scattering, with one isotope of each element and in grains, but is held at 0.41 W/(m K).", "By the fitted force constants, the lowest optical mode at Γ is 78 cm⁻¹, moving the atoms mostly perpendicular to c, with 50% of its kinetic energy on N and 50% on Sc; and the lowest mode of the waves that double the cell, at q = (0, 0, 3/2), is 52 cm⁻¹, moving the atoms mostly perpendicular to c, with 45% of its kinetic energy on Sc, 44% on N and 11% on C.", "A separate calculation of its harmonic spectrum, by frozen waves, found no imaginary mode at its own wavevectors."]}, "run_times": {"this_property": ["Drawing of randomly displaced supercells: 3 s on 4 vCPUs (Intel Xeon).", "r²SCAN single point, 58 runs: from 8 s (110 atoms, 2 k-points) to 35 s (110 atoms, 4 k-points) on 16 vCPUs, summing to 12 min.", "r²SCAN single point, 10 runs: from 10 s (66 atoms, 2 k-points) to 23 s (66 atoms, 4 k-points) on 4 vCPUs (AMD EPYC), summing to 2.8 min.", "r²SCAN DFPT permittivity and Born charges with their ground state (22 atoms, 32 k-points, further k-points of its own for the field's response): 14 s on 16 vCPUs (AMD EPYC).", "phono3py and our own script, phonon Boltzmann transport with three-phonon scattering and randomly sampled four-phonon processes, after a fit of force constants to given forces (22 atoms, 441 three-phonon q-points): 22 min on 16 vCPUs (AMD EPYC).", "Together these used 9.2 vCPU-hours."]}}